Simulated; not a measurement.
{"formula": "Ca3FeAlZr2SiO12", "space_group": "I-42d", "property": "effective masses", "method": {"name": "r²SCAN+U without spin–orbit coupling or phonons, as the bare bands' conductivity masses, averaged over each edge's carriers at 300 K", "program": "The DFT code and BoltzTraP2 26.3.1"}, "notes": ["A carrier's mass is the harmonic mean over directions.", "The distance to the next band is the least at one k-point, among the states within 0.1 eV of the edge.", "The moments are held in their order, which a real crystal may have lost at 300 K. Another order, even of nearly the same energy, can halve or double a heavy mass.", "Values are capped at 50 mₑ. A heavier mass is only rough, and the interpolation's noise can make it far too light.", "These masses can depend strongly on the U, and with the same U two codes differed by a quarter in one of our tests. Real carriers in such a crystal may hop as small polarons, which are left out.", "Coordinates of k are in the reciprocal axes of the conventional cell.", "The remaining notes are on the crystal's structure and ground state.", "In our tests on oxides, the gap in r²SCAN with a U missed measured ones by 0.5 eV on average, and was about as often too wide as too narrow.", "r²SCAN+U can choose the wrong magnetic order, or give one to a crystal that really has none."], "caution": "Some of these results are doubtful; see the notes after them.", "structure": {"cell": {"a": 12.604, "c": 12.425}, "sites": [["Ca", "8c", 0, 0, 0.2501], ["Ca", "8d", 0.123, 0.25, 0.125], ["Ca", "8d", 0.6264, 0.25, 0.125], ["Fe", "8d", 0.3744, 0.25, 0.125], ["Al", "8d", 0.8746, 0.25, 0.125], ["Zr", "16e", -0.0004, 0.248, 0.8752], ["Si", "4a", 0, 0, 0], ["Si", "4b", 0, 0, 0.5], ["O", "16e", 0.0266, 0.1893, 0.721], ["O", "16e", 0.0342, 0.6981, 0.029], ["O", "16e", 0.0427, 0.0938, 0.4192], ["O", "16e", 0.0478, 0.5903, 0.3317], ["O", "16e", 0.153, 0.7252, 0.8196], ["O", "16e", 0.1531, 0.2161, 0.923]], "relaxed_in": "r²SCAN+U (U = 2.5 eV on Fe)", "starting_structure": "a calculated one from the Materials Project"}, "values": {"electron_mass_mₑ": "over 50", "electron_masses_by_direction_mₑ": {"in the ab plane": "over 50", "along c": 46}, "electron_density_of_states_mass_mₑ": 19, "effective_density_of_conduction_states_at_300_K_per_cm3": 2.1e+21, "conduction_bottom_at": "zone-boundary point k = (1, 0, 0)", "distance_to_the_next_conduction_band_of_its_spin_eV": 0.0, "hole_mass_mₑ": 8.7, "hole_masses_by_direction_mₑ": {"in the ab plane": "over 50", "along c": 3.1}, "hole_density_of_states_mass_mₑ": 7.5, "effective_density_of_valence_states_at_300_K_per_cm3": 5.2e+20, "valence_top_at": "zone-boundary point k = (1, 0, 0)", "distance_to_the_next_valence_band_of_its_spin_eV": 0.0}, "ground_state": {"method": "r²SCAN+U", "program": "dft", "energy_above_hull_meV_per_atom": 0, "magnetic_order": "antiferromagnetic"}, "notes_on_the_results": {"notes": ["Electrons, whose edge lies at the zone-boundary point k = (1, 0, 0): 1400 mₑ in the ab plane and 46.0 along c, with a harmonic mean of 130. Their density-of-states mass, with all bands and valleys, is 19.4 mₑ. At the edge's own wavevector, the next band of its spin lies 0.03 eV higher. Among the states within 0.1 eV of the edge, that vertical distance falls to zero.", "Holes, whose edge lies at the zone-boundary point k = (1, 0, 0): 89 mₑ in the ab plane and 3.09 along c, with a harmonic mean of 8.67. Their density-of-states mass, with all bands and valleys, is 7.52 mₑ. At the edge's own wavevector, the next band of its spin lies 0.15 eV lower. Among the states within 0.1 eV of the edge, that vertical distance falls to zero."], "on_the_method": {"known_error": "We have no test on magnets or on bands as narrow as its electrons' and holes', whose masses depend strongly on the functional and the U, and whose real carriers often hop as small polarons."}}, "run_times": {"this_property": ["r²SCAN+U single point with band energies, 10 runs (80 atoms, 45 k-points, spin-polarised): from 81 s (bands at 1 k-point) to 8.6 min (bands at 108 k-points) on 16 vCPUs (AMD EPYC), summing to 55 min.", "BoltzTraP2, band interpolation and Boltzmann transport (80 atoms, 30 bands, 165 irreducible k-points): 12 s on 4 vCPUs (AMD EPYC).", "Together these used 15 vCPU-hours."]}}